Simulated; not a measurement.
{"formula": "Fe3Ni", "space_group": "Fm-3m", "property": "magnetic moments under pressure", "method": {"name": "r²SCAN, from cells of slightly less and more volume with the shape and atoms relaxed, at 0 K", "program": "dft", "known_error": "In our tests of r²SCAN on three strongly magnetic metals, the net moment's fall with pressure was within 12% of the measured one in two of them, but three times too small in YFe₂, and in 29 crystals whose d ln m/d ln V was 1 or more, another meta-GGA found no magnetic order in half, and typically differed by a factor of two in the rest."}, "notes": ["The remaining notes are on the crystal's structure and ground state.", "r²SCAN puts the magnetic metals Cr, Fe and Co too low in energy beside many of their compounds, so one that has been made can seem unstable, most of all where that element is among its competing phases.", "r²SCAN can give a metal moments that are too large, or that the real one lacks, and can choose the wrong order."], "structure": {"cell": {"a": 5.704}, "sites": [["Fe", "4a", 0, 0, 0], ["Fe", "8c", 0.25, 0.25, 0.25], ["Ni", "4b", 0.5, 0.5, 0.5]], "relaxed_in": "r²SCAN", "starting_structure": "a calculated one from the Open Quantum Materials Database"}, "values": {"log_moment_slope_with_log_volume": 0.4, "hydrostatic_bulk_modulus_GPa": 188}, "ground_state": {"method": "r²SCAN", "program": "dft", "energy_above_hull_meV_per_atom": 27, "magnetic_order": "ferromagnetic"}, "notes_on_the_results": {"notes": ["With 2% less and more volume (steps of 0.02 in ln V), and the shape and atoms relaxed, in the same magnetic order, the pressure changes by +3.93 and −3.60 GPa, which is a bulk modulus of 188 GPa.", "The integral of the spin density's size, which is 2.59 μB per atom, changes by −0.82% when squeezed and by +0.79% when stretched, so d ln m/d ln V is 0.40. The net moment changes by −0.059 and +0.056 μB per formula unit."]}, "run_times": {"this_property": ["r²SCAN relaxation in a fixed cell, 3 runs (4 atoms, 17×17×17 k-mesh, spin-polarised, 1 step): 7 to 8 s each on 16 vCPUs (AMD EPYC), summing to 23 s."]}}